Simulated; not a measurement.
{"formula": "HgRuCl6", "space_group": "C2/m", "property": "band gap", "method": {"name": "HSE06, without phonons or spin–orbit coupling", "program": "dft", "known_error": "In our one test on a magnet of a 4d or 5d metal HSE06's gap was about 2 eV wider than the measured one, and in 44 magnetic insulators of 3d metals it missed by 0.7 eV on average."}, "notes": ["Whether the gap is direct is judged in the zone of the magnetic cell, which is twice as large as the crystal's primitive cell and folds its bands.", "Spin–orbit coupling, which is left out, may change this gap.", "The remaining notes are on the crystal's structure and ground state.", "The magnetic orders were compared without spin–orbit coupling, which is strong on Ru, and can change which is lowest.", "r²SCAN+rVV10 can choose the wrong magnetic order, or give one to a crystal that really has none."], "structure": {"cell": {"a": 6.457, "b": 10.317, "c": 6.315, "beta": 109.74}, "sites": [["Hg", "2a", 0, 0, 0], ["Ru", "2d", 0, 0.5, 0.5], ["Cl", "4i", 0.276, 0, 0.7112], ["Cl", "8j", 0.2208, 0.3403, 0.7352]], "relaxed_in": "r²SCAN+rVV10", "starting_structure": "a calculated one from the Alexandria database"}, "values": {"band_gap_eV": 2.06, "gap_type": "indirect", "least_direct_gap_eV": 2.15, "band_gap_with_spin_orbit_eV": null}, "ground_state": {"method": "r²SCAN+rVV10", "program": "dft", "energy_above_hull_meV_per_atom": 19, "band_gap_eV": 0.83, "band_gap_with_spin_orbit_eV": 0.81, "magnetic_order": "antiferromagnetic"}, "notes_on_the_results": {"notes": ["HSE06 with spin–orbit coupling isn't set up here for magnets. The change that the coupling makes in r²SCAN+rVV10 would leave a gap of 2.04 eV, but what it does to this partly filled shell there needn't hold in HSE06."]}, "run_times": {"this_property": ["HSE06 single point with band energies (16 atoms, 18 k-points, bands at 10 k-points, spin-polarised): 37 s on 16 vCPUs (AMD EPYC)."]}}